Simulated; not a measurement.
{"formula": "Y2Pt3Zn", "space_group": "P6_3/mmc", "property": "electric field gradients and quadrupole couplings", "method": {"name": "r²SCAN", "program": "dft", "known_error": "These runs use's own PAW data, which differ from the ground state's."}, "notes": ["The gradients are for atoms at rest. Vzz is the tensor's principal value of largest size. A coupling is the size of eQVzz/h, for the isotope's tabulated quadrupole moment Q (Stone, IAEA, INDC(NDS)-0833, 2021).", "Spin–orbit coupling is left out, which can move the gradients at and beside Pt. In our tests it moved some heavy elements' by next to nothing, and Bi's in Bi₂Se₃ by over half.", "We haven't compared a gradient at Pt with measurement, so the known error doesn't cover it."], "caution": "Some of these results are doubtful; see the notes after them.", "structure": {"cell": {"a": 5.534, "c": 8.315}, "sites": [["Y", "4f", "1/3", "2/3", 0.0586], ["Pt", "6h", 0.8323, 0.6646, 0.25], ["Zn", "2a", 0, 0, 0]], "relaxed_in": "r²SCAN", "starting_structure": "a calculated one from the Alexandria database"}, "values": {"sites": {"Y": {"Vzz_1e21_V_per_m2": null}, "Pt": {"Vzz_1e21_V_per_m2": -20.1, "asymmetry": 0.74, "Vzz_axis": "at right angles to c"}, "Zn": {"Vzz_1e21_V_per_m2": -5.5, "asymmetry": 0.0, "isotope": "67Zn", "quadrupole_coupling_size_MHz": 16.2, "highest_NQR_line_MHz": 4.87}}}, "ground_state": {"method": "r²SCAN", "program": "dft", "energy_above_hull_meV_per_atom": 38, "magnetic_order": "none"}, "notes_on_the_results": {"notes": ["In 10²¹ V/m², Vzz comes out as +0.19 (asymmetry 0.00) at Y. That isn't given as a value, since it changes much with the k-points.", "By Löwdin's projections in the DFT code, Pt's d orbitals hold 9.03 electrons, and dxy + dx²−y² − (dxz + dyz)/2 − dz² is +0.08, with z along the axis of Vzz. These counts move charge from anions to cations, so they compare only between sites with like neighbours, and to about 0.03 electron. A positive imbalance makes Vzz more positive, but uneven p orbitals, which aren't counted, often outweigh it.", "The gradient at Pt is what is left of large parts that cancel.", "At Zn, a coarser mesh of k-points may change the gradient by up to a quarter, or by 0.04 × 10²¹ V/m² where it is small."]}, "run_times": {"this_property": ["r²SCAN single point with electric field gradients (12 atoms, 1,152 k-points): 84 s on 4 vCPUs (Intel Xeon).", "r²SCAN single point with electric field gradients on a coarser k-mesh as a check (12 atoms, 486 k-points): 13 s on 4 vCPUs (Intel Xeon).", "r²SCAN single point (12 atoms, 486 k-points): 30 s on 4 vCPUs (AMD EPYC).", "Together these used 8.5 vCPU-minutes."]}}